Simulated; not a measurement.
{"formula": "Fe2N", "space_group": "P-31m", "property": "relaxed structure and formation energy", "method": {"name": "r²SCAN", "program": "dft", "known_error": "On magnetic metals in our tests, it missed measured formation enthalpies by 0.08 eV per atom and volumes by 2% on average. Its competing phases and elements may have used any of our builds. Put on one zero, their energies agreed within 0.13 meV per atom in nine of ten, but about one magnetic run in fifty ended in another state."}, "notes": ["A learned potential took the relaxation's first steps, and DFT finished it. No distortion of lower symmetry was looked for, except any that an order of spins or orbitals brings, so the crystal may be unstable against one.", "The hull is built from a list of measured and predicted phases of these elements, in the same method. Most of those were relaxed by a learned potential and then loosely by DFT, which in a few left the potential's cell as it was.", "In our tests the cohesive energies of 22 transition metals missed by 0.4 eV per atom on average, and a compound carries its elements' errors in proportion.", "The states at the Fermi level are averaged over about 0.1 eV.", "A label such as N1 counts that element's sites, in the structure's order.", "r²SCAN can give a metal moments that are too large, or that the real one lacks, and can choose the wrong order."], "caution": "Some of these results are doubtful; see the notes after them.", "values": {"formation_energy_eV_per_atom": -0.004, "energy_above_hull_meV_per_atom": 108, "cohesive_energy_eV_per_atom": 4.71, "band_gap_eV": 0.0, "states_at_fermi_level_per_eV_per_atom": 0.47, "unenhanced_sommerfeld_coefficient_mJ_per_K2_per_mol_of_atoms": 1.11, "density_g_per_cm3": 6.9, "volume_Å3_per_atom": 10.09, "magnetic_order": "ferrimagnetic", "kind_of_order_is_decided_in_this_method": false, "net_moment_μB_per_formula_unit": 1.89, "dimensions_of_bonding": 3, "is_polar": false, "nearest_neighbours_Å": {"Fe–N": 1.97}, "neighbours": {"Fe": "3 N (2 at 1.97 and 1 at 1.98 Å) and 12 Fe at 2.59 to 2.91 Å", "N1": "6 Fe at 1.98 Å [NFe₆ octahedron, angles 85 to 95°]", "N2": "6 Fe at 1.97 Å [NFe₆ octahedron]"}, "lowest_mixture_of_other_formulas": [{"formula": "FeN", "space_group": "F-43m", "share_of_atoms": 0.571, "formation_energy_eV_per_atom": -0.15, "structure_is_from": "the Materials Project"}, {"formula": "Fe8N", "space_group": "I4/mmm", "share_of_atoms": 0.429, "formation_energy_eV_per_atom": -0.06, "structure_is_from": "the Materials Project"}], "energy_above_that_mixture_meV_per_atom": 108}, "measured": ["Measured on Fe2N (phase not stated): density 7.08 g/cm³ (X-ray density).", "Measured on Fe2N (phase not stated): formation enthalpy -3.762 kJ/mol (298 K).", "Measured on Fe2N (phase not stated): formation enthalpy -3.8 kJ/mol (298 K).", "Measured on Fe2N (phase not stated): formation enthalpy -3.8 kJ/mol, or -0.0131 eV/atom (298 K).", "Measured on Fe2N (ζ, Pbcn): saturation moment per atom 0.033 μB (0 K).", "Measured on Fe2N (ζ, Pbcn): saturation moment per atom 0.033 μB.", "Measured: volume 9.75 Å³/atom (diffraction)."], "structure": {"cell": {"a": 4.902, "c": 4.362}, "sites": [["Fe", "6k", 0.3426, 0, 0.2384], ["N", "1a", 0, 0, 0], ["N", "2d", "1/3", "2/3", 0.5]], "relaxed_in": "r²SCAN", "before_relaxation": {"source": "a calculated one from the Materials Project", "space_group": "P-31m", "cell": {"a": 4.752, "c": 4.321}, "sites": [["Fe", "6k", 0.3303, 0, 0.252], ["N", "1a", 0, 0, 0], ["N", "2d", "1/3", "2/3", 0.5]]}}, "notes_on_the_results": {"notes": ["Through its 3 N, Fe shares an edge with 1 Fe, and corners with 13 Fe (Fe–N–Fe 85 to 180°).", "The formation energy is relative to ferromagnetic bcc Fe and N₂ molecules.", "Another structure of this formula, one from the Materials Project in space group Pbcn, lies 4 meV per atom below the crystal, which counts as a tie, and has nearly the same volume.", "The relaxed crystal is itself among the listed phases, one from the Materials Project, and the Materials Project or the COD lists a sample in its space group.", "The magnetic order is undecided, since the lowest states are too close to rank with confidence.", "In its magnetic order, a distortion strains the crystal by up to 2.9% and shifts atoms by up to 0.07 Å, which is averaged out in the structure that is given. Before that averaging, 2/3 of Fe has 3 N (2 at 1.99 and 1 at 2.00 Å) and 1/3 has 3 N at 1.94 Å."]}, "run_times": {"relaxation_and_ground_state": ["r²SCAN single point, 6 runs (9 atoms): from 7 s (576 k-points, light settings) to 19 s (576 k-points, spin-polarised, light settings) on 4 vCPUs (AMD EPYC), summing to 76 s.", "r²SCAN single point, 15 runs (spin-polarised): from 6 s (18 atoms, 320 k-points, light settings) to 47 s (18 atoms, 600 k-points) on 16 vCPUs, summing to 3.6 min.", "r²SCAN relaxation, 6 runs (spin-polarised): from 11 s (18 atoms, 320 k-points, 6 steps) to 50 s (18 atoms, 224 k-points, 10 steps) on 16 vCPUs (AMD EPYC), summing to 2.2 min.", "r²SCAN single point with band energies (9 atoms, 1,200 k-points, bands at 636 k-points, spin-polarised): 25 s on 16 vCPUs (AMD EPYC).", "Together these used 1.8 vCPU-hours."]}}